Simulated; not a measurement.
{"formula": "C9H13CuIN9S3", "space_group": "P-1", "property": "orbital make-up of the electronic states", "method": {"name": "r²SCAN+rVV10, with Löwdin's projections of the states", "program": "our DFT code", "known_error": "In our tests on 61 crystals, our DFT code and VASP agreed within 0.05 eV on a centre and 1 point on a share nine times in ten, but another choice of orbitals often changes a share by 10 to 60% of itself, and typically moves a centre by 0.1 eV, or by 0.3 for an early metal's d and 0.7 for a metal's p."}, "notes": ["Our DFT code projects the states on free atoms' orbitals, made orthogonal by Löwdin's method, and our own script averages over energy, so counts and shares are approximate.", "A shell's centre is the mean energy of the middle 80% of its filled states, over all its element's atoms, and its marks are the means around their 10% and 90% points. Its count includes its share of the bonds, so a formally empty shell has one too.", "Energies are from the valence-band top, and states are counted down to −12 eV. A shell may have gaps between its marks, so its centre is a mean and needn't be a level. Weight in a distant band can pull a mark far out, and the centre too.", "The shares of the highest filled and the lowest empty state are means over any states that are degenerate with them. Those within 0.3 eV can differ, since a flatter band nearby can outweigh that state.", "The rest of the states lies in shells that aren't named, such as most elements' outer s, or in no orbital, as between the atoms. Most metals' empty p shells aren't projected on, so their neighbours' counts and shares take in part of that weight.", "These states are calculated without spin–orbit coupling, which would split I 5p.", "The remaining notes are on the crystal's structure and ground state.", "r²SCAN+rVV10 puts Cu's and Ag's filled d levels too high, so such a compound's gap is typically 0.6 to 1.1 eV too narrow, and can close."], "caution": "Some of these results are doubtful; see the notes after them.", "structure": {"cell": {"a": 6.923, "b": 10.786, "c": 11.703, "alpha": 104.56, "beta": 92.56, "gamma": 98.91}, "sites": [["Cu", "2i", 0.1921, 0.0377, 0.0226], ["C", "2i", 0.0647, 0.7207, 0.5934], ["C", "2i", 0.1017, 0.8076, 0.7857], ["C", "2i", 0.1061, 0.4139, 0.282], ["C", "2i", 0.2332, 0.0231, 0.2762], ["C", "2i", 0.2577, 0.566, 0.0295], ["C", "2i", 0.2663, 0.0812, 0.4988], ["C", "2i", 0.4003, 0.2132, 0.3614], ["C", "2i", 0.4437, 0.771, 0.1681], ["C", "2i", 0.4749, 0.27, 0.0119], ["N", "2i", 0.0167, 0.6998, 0.6993], ["N", "2i", 0.1727, 0.8345, 0.607], ["N", "2i", 0.1936, 0.8876, 0.7264], ["N", "2i", 0.2913, 0.0804, 0.1925], ["N", "2i", 0.3007, 0.1054, 0.3844], ["N", "2i", 0.3666, 0.1588, 0.9523], ["N", "2i", 0.3961, 0.2008, 0.2467], ["N", "2i", 0.4054, 0.6826, 0.0602], ["N", "2i", 0.4178, 0.1326, 0.8382], ["H", "2i", 0.0112, 0.6529, 0.509], ["H", "2i", 0.0156, 0.4726, 0.2472], ["H", "2i", 0.1124, 0.0815, 0.5142], ["H", "2i", 0.1835, 0.4702, 0.3666], ["H", "2i", 0.1138, 0.5937, 1.0425], ["H", "2i", 0.2862, 0.504, 0.0868], ["H", "2i", 0.2144, 0.382, 0.2218], ["H", "2i", 0.2809, 0.9784, 0.7624], ["H", "2i", 0.265, 0.5161, -0.0632], ["H", "2i", 0.3034, -0.0126, 0.501], ["H", "2i", 0.3551, 0.1591, 0.5668], ["H", "2i", 0.4697, 0.298, 0.4297], ["H", "2i", 0.4751, 0.3139, 0.1059], ["S", "2i", 0.0829, 0.8311, 0.9338], ["S", "2i", 0.0923, 0.8701, 0.2524], ["S", "2i", 0.3119, 0.7621, 0.2896], ["I", "2i", 0.3538, 0.434, 0.6839]], "relaxed_in": "r²SCAN+rVV10", "starting_structure": "a measured one from the Crystallography Open Database"}, "values": {"filled_shells": {"Cu 3d": {"electrons_per_atom": 9.7, "centre_eV": -1.08, "lower_mark_eV": -3.4, "upper_mark_eV": -0.2}, "C 2p": {"electrons_per_atom": 2.4, "centre_eV": -6.67, "lower_mark_eV": -9.7, "upper_mark_eV": -3.1}, "N 2p": {"electrons_per_atom": 3.0, "centre_eV": -6.0, "lower_mark_eV": -10.4, "upper_mark_eV": -2.9}, "H 1s": {"electrons_per_atom": 0.6, "centre_eV": -7.17, "lower_mark_eV": -10.2, "upper_mark_eV": -4.6}, "S 3p": {"electrons_per_atom": 4.1, "centre_eV": -4.07, "lower_mark_eV": -7.6, "upper_mark_eV": -1.5}, "I 5p": {"electrons_per_atom": 5.7, "centre_eV": -1.16, "lower_mark_eV": -1.4, "upper_mark_eV": -1.0}}, "shares_within_0.3_eV_of_the_valence_band_top_percent": {"Cu 3d": 66, "S 3p": 17, "N 2p": 9, "C 2p": 2, "the rest": 5}, "shares_within_0.3_eV_of_the_conduction_band_bottom_percent": {"S 3p": 50, "N 2p": 22, "C 2p": 11, "I 5p": 5, "Cu 3d": 1, "H 1s": 1, "the rest": 9}, "shares_of_the_highest_filled_state_percent": {"Cu 3d": 56, "S 3p": 26, "N 2p": 11, "C 2p": 3, "the rest": 3}, "shares_of_the_lowest_empty_state_percent": {"S 3p": 49, "N 2p": 22, "C 2p": 11, "I 5p": 6, "H 1s": 1, "Cu 3d": 1, "the rest": 10}}, "ground_state": {"method": "r²SCAN+rVV10", "program": "our DFT code", "energy_above_hull_meV_per_atom": 229, "magnetic_order": "none"}, "notes_on_the_results": {"notes": ["What a shell has below the lowest energy that is counted, as in the 2s bands of N, O and F, is left out, so its count can be short. That limit may run through a band here, so the marks and centres of N 2p and H 1s may depend on it.", "The remaining notes are on the crystal's structure and ground state.", "Its volume ends 6% smaller than in the measured structure from which it began. The calculation leaves out thermal and zero-point expansion."]}, "run_times": {"this_property": ["Our DFT code, r²SCAN+rVV10 single point with density of states (72 atoms, 36 k-points, 240-point k-mesh for the density of states): 4.1 min on 16 vCPUs (AMD EPYC)."]}}